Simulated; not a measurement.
{"formula": "Rh4AuIn3", "space_group": "P4/mmm", "property": "relaxed structure and formation energy", "method": {"name": "r²SCAN", "program": "dft", "known_error": "On alloys and other crystals with few anions or none in our tests, it missed measured formation enthalpies by 0.05 eV per atom and volumes by 1.5% on average. Its competing phases and elements may have used any of our builds. Put on one zero, their energies agreed within 0.13 meV per atom in nine of ten, but about one magnetic run in fifty ended in another state."}, "notes": ["A learned potential took the relaxation's first steps, and DFT finished it. No distortion of lower symmetry was looked for, except any that an order of spins or orbitals brings, so the crystal may be unstable against one.", "The values with spin–orbit coupling rest on a further run, with no atom moved. All the others leave it out.", "The hull is built from a list of measured and predicted phases of these elements, in the same method. Most of those were relaxed by a learned potential and then loosely by DFT, which in a few left the potential's cell as it was.", "In our tests the cohesive energies of 22 transition metals missed by 0.4 eV per atom on average, and a compound carries its elements' errors in proportion.", "The states at the Fermi level are averaged over about 0.1 eV.", "A label such as In1 counts that element's sites, in the structure's order.", "The formation energy is relative to fcc Rh, fcc Au and tetragonal In.", "Our list of phases has no other structure of this formula, so none was compared."], "values": {"formation_energy_eV_per_atom": -0.375, "energy_above_hull_meV_per_atom": 24, "cohesive_energy_eV_per_atom": 4.42, "band_gap_eV": 0.0, "states_at_fermi_level_per_eV_per_atom": 0.45, "unenhanced_sommerfeld_coefficient_mJ_per_K2_per_mol_of_atoms": 1.05, "density_g_per_cm3": 12.19, "volume_Å3_per_atom": 16.23, "magnetic_order": "none", "formation_energy_with_spin_orbit_eV_per_atom": -0.379, "band_gap_with_spin_orbit_eV": 0.0, "states_at_fermi_level_with_spin_orbit_per_eV_per_atom": 0.45, "dimensions_of_bonding": 3, "is_polar": false, "nearest_neighbours_Å": {"Rh–In": 2.75, "Rh–Au": 2.78}, "neighbours": {"Rh": "6 In (4 at 2.75 and 2 at 2.78 Å), 2 Au at 2.78 Å and 6 Rh (1 at 3.15, 4 at 3.18 and 1 at 3.25 Å)", "Au": "8 Rh at 2.78 Å and 6 In (4 at 3.18 and 2 at 3.20 Å)", "In1": "8 Rh at 2.75 Å, 4 In at 3.18 Å and 2 Au at 3.20 Å", "In2": "8 Rh at 2.78 Å, 4 Au at 3.18 Å and 2 In at 3.20 Å", "In3": "8 Rh at 2.75 Å and 6 In (4 at 3.18 and 2 at 3.20 Å)"}, "lowest_mixture_of_other_formulas": [{"formula": "Rh6AuIn5", "space_group": "Cmmm", "share_of_atoms": 0.9, "formation_energy_eV_per_atom": -0.443, "structure_is_from": "Alexandria"}, {"formula": "Au", "share_of_atoms": 0.05}, {"formula": "Rh", "share_of_atoms": 0.05}], "energy_above_that_mixture_meV_per_atom": 24}, "structure": {"cell": {"a": 4.503, "c": 6.403}, "sites": [["Rh", "4i", 0, 0.5, 0.254], ["Au", "1a", 0, 0, 0], ["In", "1b", 0, 0, 0.5], ["In", "1c", 0.5, 0.5, 0], ["In", "1d", 0.5, 0.5, 0.5]], "relaxed_in": "r²SCAN", "before_relaxation": {"source": "a calculated one from the Alexandria database", "space_group": "P4/mmm", "cell": {"a": 4.553, "c": 6.455}, "sites": [["Rh", "4i", 0, 0.5, 0.2533], ["Au", "1a", 0, 0, 0], ["In", "1b", 0, 0, 0.5], ["In", "1c", 0.5, 0.5, 0], ["In", "1d", 0.5, 0.5, 0.5]]}}, "notes_on_the_results": {"notes": ["No lower state came from starting with parallel spins."]}, "run_times": {"relaxation_and_ground_state": ["The learned potential PET-MAD, first guess at the structure, which DFT may not use (8 atoms): 15 s on 4 vCPUs (AMD EPYC).", "r²SCAN single point, 5 runs (8 atoms): from 8 s (64 k-points, spin-polarised) to 15 s (640 k-points) on 4 vCPUs (AMD EPYC), summing to 54 s.", "r²SCAN relaxation (8 atoms, 256 k-points, 5 steps): 15 s on 4 vCPUs (AMD EPYC).", "r²SCAN single point with band energies (8 atoms, 360 k-points, bands at 179 k-points): 13 s on 4 vCPUs (AMD EPYC).", "r²SCAN single point with density of states (8 atoms, 245 k-points, 1,960-point k-mesh for the density of states): 11 s on 4 vCPUs (AMD EPYC).", "r²SCAN+SOC single point with density of states (8 atoms, 245 k-points, 1,960-point k-mesh for the density of states): 24 s on 16 vCPUs (AMD EPYC).", "Together these used 14 vCPU-minutes."]}}